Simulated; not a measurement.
{"formula": "TiFeSi2", "space_group": "Immm", "property": "electric field gradients and quadrupole couplings", "method": {"name": "r²SCAN", "program": "dft", "known_error": "In our tests on 74 crystals, none a known magnet or with a U, 83 quadrupole couplings lay typically 10% from the measured ones, but small ones can be far off, and in four salts with nearly degenerate d orbitals Fe's Mössbauer splittings were mostly 1.6 to 3 times too large."}, "notes": ["The gradients are for atoms at rest. Vzz is the tensor's principal value of largest size. A coupling is the size of eQVzz/h, for the isotope's tabulated quadrupole moment Q (Stone, IAEA, INDC(NDS)-0833, 2021). A site's number counts its element's sites in the structure's order.", "The gradients are those of the magnetic state, whose order, uneven filling of the orbitals or slight distortion can give a site a gradient or an asymmetry that the structure's symmetry forbids. Where it makes a site's atoms differ, the largest is given. An NQR line leaves out the hyperfine field of that order, which would split it.", "The remaining notes are on the crystal's structure and ground state.", "r²SCAN can give a metal moments that are too large, or that the real one lacks, and can choose the wrong order."], "caution": "Some of these results are doubtful; see the notes after them.", "structure": {"cell": {"a": 4.899, "b": 7.632, "c": 16.369}, "sites": [["Ti", "4i", 0, 0, 0.1418], ["Ti", "8l", 0, 0.2658, 0.4067], ["Fe", "4g", 0, 0.2517, 0], ["Fe", "8k", 0.25, 0.25, 0.25], ["Si", "4e", 0.2579, 0, 0], ["Si", "4f", 0.2601, 0.5, 0], ["Si", "4i", 0, 0, 0.3034], ["Si", "4j", 0.5, 0, 0.2071], ["Si", "8l", 0, 0.3467, 0.1342]], "relaxed_in": "r²SCAN", "starting_structure": "a calculated one from the Alexandria database"}, "values": {"sites": {"Ti1": {"Vzz_1e21_V_per_m2": -0.81, "asymmetry": 0.18, "Vzz_axis": "along a", "isotope": "49Ti", "quadrupole_coupling_size_MHz": 4.83, "highest_NQR_line_MHz": 1.03}, "Ti2": {"Vzz_1e21_V_per_m2": 2.74, "asymmetry": 0.46, "Vzz_axis": "at 36° to its shortest bond (to Si)", "isotope": "49Ti", "quadrupole_coupling_size_MHz": 16.4, "highest_NQR_line_MHz": 3.43}, "Fe1": {"Vzz_1e21_V_per_m2": -3.77, "asymmetry": 0.16}, "Fe2": {"Vzz_1e21_V_per_m2": 2.05, "asymmetry": 0.73}, "Si1": {"Vzz_1e21_V_per_m2": -2.95, "asymmetry": 0.85}, "Si2": {"Vzz_1e21_V_per_m2": 5.29, "asymmetry": 0.96}, "Si3": {"Vzz_1e21_V_per_m2": 5.55, "asymmetry": 0.7}, "Si4": {"Vzz_1e21_V_per_m2": -4.15, "asymmetry": 0.75}, "Si5": {"Vzz_1e21_V_per_m2": -2.82, "asymmetry": 0.92}}}, "ground_state": {"method": "r²SCAN", "program": "dft", "energy_above_hull_meV_per_atom": 0, "magnetic_order": "antiferromagnetic"}, "notes_on_the_results": {"notes": ["At Fe1, Fe2, Si1, Si2, Si3, Si4 and Si5, a coarser mesh of k-points may change the gradient by up to a quarter, or by 0.04 × 10²¹ V/m² where it is small.", "Where the asymmetry is near 1, Vzz's sign and axis say little."]}, "run_times": {"this_property": ["r²SCAN single point with electric field gradients, 2 runs (48 atoms, spin-polarised): 2.1 min (100 k-points) and 3.7 min (160 k-points) on 16 vCPUs (Intel Xeon)."]}}